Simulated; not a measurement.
{"formula": "C9H12CuN4O4", "space_group": "P-1", "property": "effective masses", "method": {"name": "r²SCAN+rVV10 without spin–orbit coupling or phonons, as the bare bands' conductivity masses, averaged over each edge's carriers at 300 K", "program": "The DFT code and BoltzTraP2 26.3.1"}, "notes": ["A carrier's mass is the harmonic mean over directions.", "The distance to the next band is the least at one k-point, among the states within 0.1 eV of the edge.", "The moments are held in their order, which a real crystal may have lost at 300 K. Another order, even of nearly the same energy, can halve or double a heavy mass.", "Values are capped at 50 mₑ. A heavier mass is only rough, and the interpolation's noise can make it far too light.", "Coordinates of k are in the reciprocal axes of the conventional cell.", "The remaining notes are on the crystal's structure and ground state.", "r²SCAN binds monovalent Cu in oxides too weakly against divalent Cu and the metal, by about 0.1 eV for each Cu atom in our test against measurement. So it makes Cu₂O unstable against CuO and Cu, though the real one is stable.", "Without a U, the gap in r²SCAN+rVV10 of a compound with moments on an open d shell can be several times too narrow.", "r²SCAN+rVV10 can choose the wrong magnetic order, or give one to a crystal that really has none."], "caution": "Some of these results are doubtful; see the notes after them.", "values": {"electron_mass_mₑ": "over 50", "electron_masses_by_direction_mₑ": {"at 2° from [01−1]": "over 50", "at 23° from b": "over 50", "at 3° from the normal to the bc plane": "over 50"}, "electron_density_of_states_mass_mₑ": 20, "effective_density_of_conduction_states_at_300_K_per_cm3": 2.3e+21, "conduction_bottom_at": "zone-boundary point k = (0, 0.5, 0.5)", "distance_to_the_next_conduction_band_of_its_spin_eV": 0.96, "hole_mass_mₑ": "over 50", "hole_masses_by_direction_mₑ": {"at 8° from [01−1]": 26, "at 17° from [011]": "over 50", "at 2° from the normal to the bc plane": "over 50"}, "hole_density_of_states_mass_mₑ": 17, "effective_density_of_valence_states_at_300_K_per_cm3": 1.7e+21, "valence_top_at": "zone-boundary point k = (0, 0, 0.5)", "distance_to_the_next_valence_band_of_its_spin_eV": 0.26}, "structure": {"cell": {"a": 6.674, "b": 7.574, "c": 11.668, "alpha": 72.95, "beta": 86.91, "gamma": 77.16}, "sites": [["Cu", "2i", 0.0744, 0.4453, 0.3424], ["C", "2i", 0.0938, 0.1404, 0.7008], ["C", "2i", 0.1796, 0.1124, 0.5311], ["C", "2i", 0.2268, 0.742, 0.9879], ["C", "2i", 0.2534, 0.6175, 0.1158], ["C", "2i", 0.256, 0.0518, 0.4273], ["C", "2i", 0.2895, 0.1563, 0.2216], ["C", "2i", 0.3498, 0.8672, 0.431], ["C", "2i", 0.3857, 0.9757, 0.218], ["C", "2i", 0.4164, 0.8295, 0.3242], ["O", "2i", 0.0896, 0.5809, 0.1713], ["O", "2i", 0.2268, 0.6234, 0.6935], ["O", "2i", 0.2795, 0.2448, 0.9491], ["O", "2i", 0.4282, 0.5582, 0.1624], ["N", "2i", 0.045, 0.3144, 0.6246], ["N", "2i", 0.1008, 0.2959, 0.515], ["N", "2i", 0.1775, 0.0094, 0.6462], ["N", "2i", 0.2276, 0.1943, 0.3241], ["H", "2i", 0.069, 0.1125, 0.7958], ["H", "2i", 0.077, 0.7519, 0.9508], ["H", "2i", 0.1535, 0.3174, 0.905], ["H", "2i", 0.2128, 0.7583, 0.6878], ["H", "2i", 0.243, 0.8837, 0.9861], ["H", "2i", 0.2605, 0.2714, 0.1397], ["H", "2i", 0.3489, 0.6876, 0.9332], ["H", "2i", 0.347, 0.5573, 0.7444], ["H", "2i", 0.3662, 0.7571, 0.5158], ["H", "2i", 0.3831, 0.3178, 0.9148], ["H", "2i", 0.4374, 0.9536, 0.1328], ["H", "2i", 0.4908, 0.6872, 0.3239]], "relaxed_in": "r²SCAN+rVV10", "starting_structure": "a measured one from the Crystallography Open Database"}, "ground_state": {"method": "r²SCAN+rVV10", "program": "dft", "energy_above_hull_meV_per_atom": 188, "magnetic_order": "antiferromagnetic"}, "notes_on_the_results": {"notes": ["Electrons, whose edge lies at the zone-boundary point k = (0, 0.5, 0.5): 58 mₑ at 2° from [01−1], 570 at 23° from b and 7000 at 3° from the normal to the bc plane, with a harmonic mean of 160. Their density-of-states mass, with all bands and valleys, is 20.4 mₑ. At the edge's own wavevector, the next band of its spin lies 1.04 eV higher. Among the states within 0.1 eV of the edge, that vertical distance falls to about 0.96 eV.", "Holes, whose edge lies at the zone-boundary point k = (0, 0, 0.5): 26.0 mₑ at 8° from [01−1], 97 at 17° from [011] and 1400 at 2° from the normal to the bc plane, with a harmonic mean of 61. Their density-of-states mass, with all bands and valleys, is 16.9 mₑ. At the edge's own wavevector, the next band of its spin lies 0.27 eV lower. Among the states within 0.1 eV of the edge, that vertical distance falls to about 0.26 eV.", "HSE06 puts the valence top at zone-boundary point k = (0, 0.5, 0.5), so the holes' masses may differ from these.", "The gap of these bands, 1.93 eV, is well under HSE06's, 3.95, but HSE06 can overstate the gaps of such compounds, so either may be the nearer."], "on_the_method": {"known_error": "We have no test on magnets or on crystals of molecules or on bands as narrow as its electrons' and holes', whose masses depend strongly on the functional, and whose real carriers often hop as small polarons."}}, "run_times": {"this_property": ["r²SCAN+rVV10 single point with band energies, 4 runs (60 atoms, 90 k-points, spin-polarised): from 79 s (bands at 40 k-points) to 5.2 min (bands at 320 k-points) on 16 vCPUs (AMD EPYC), summing to 12 min.", "BoltzTraP2, band interpolation and Boltzmann transport (60 atoms, 8 bands, 55 irreducible k-points): 4 s on 4 vCPUs (AMD EPYC).", "Together these used 3.3 vCPU-hours."]}}